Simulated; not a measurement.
{"formula": "FrPH4", "space_group": "Cmcm", "property": "refractive index and optical absorption", "method": {"name": "r²SCAN by independent particles, moved to HSE06's gap, without excitons, local fields, phonons or spin–orbit coupling", "program": "dft", "known_error": "In our tests on 54 crystals with direct gaps over 1.2 eV, it missed the refractive index measured below the gap by 3% on average, while Abbe numbers were about a quarter too high, and absorption near the edge was often only half the measured."}, "notes": ["The onsets share the error of HSE06's gap. In our tests on 150 semiconductors to which it gave 1 to 4 eV, HSE06 missed the measured gap by 0.3 eV on average, and was up to about 1 eV too narrow in ionic ones.", "Coordinates of k are in the reciprocal axes of the conventional cell.", "The remaining notes are on the crystal's structure and ground state.", "Nearly all the compounds of Fr from which the hull is built are copies of like elements' compounds, so a missing competing phase is likelier than usual.", "The gap in r²SCAN is typically 20 to 30% too narrow, by our tests."], "values": {"refractive_index_at_long_wavelengths": 1.69, "electronic_permittivity": 2.86, "refractive_index_at_589_nm": 1.75, "refractive_index_at_589_nm_by_polarisation": {"along a": 1.71, "along b": 1.71, "along c": 1.83}, "birefringence_at_long_wavelengths": 0.077, "birefringence_at_589_nm": 0.121, "abbe_number": 14, "onset_of_direct_absorption_at_1_per_μm_eV": 3.36, "onset_above_band_gap_eV": 0.13, "onset_of_direct_absorption_at_10_per_μm_eV": 3.48, "direct_absorption_at_589_nm_per_μm": 0, "efficiency_of_an_ideal_solar_cell_0.5_μm_thick_by_direct_absorption_percent": 1.8}, "structure": {"cell": {"a": 6.582, "b": 10.908, "c": 7.658}, "sites": [["Fr", "4c", 0, 0.1691, 0.25], ["P", "4c", 0, 0.8025, 0.25], ["H", "8f", 0, 0.469, 0.5207], ["H", "8g", 0.157, 0.8928, 0.25]], "relaxed_in": "r²SCAN", "starting_structure": "a guess, made by putting other elements into another crystal's structure, with its cell estimated from like compounds, by learned potentials and a fit to DFT's volumes"}, "ground_state": {"method": "r²SCAN", "program": "dft", "energy_above_hull_meV_per_atom": 14, "magnetic_order": "none"}, "notes_on_the_results": {"notes": ["Every transition is moved up by 0.45 eV, which makes the least direct gap 3.36 eV, as in HSE06. The band gap in HSE06 is 3.24 eV, and without phonons nothing is absorbed between the two.", "The transition across r²SCAN's least direct gap, at a point near k = (0.31, 0, 0), is allowed: its Kane energy 2|p|²/m is 1.01 eV, as a mean over polarisations (0.00 along a, 0.00 along b and 3.0 along c).", "Some polarisation reaches 1 per μm at 3.36 eV, and at 4.07 eV all of them do, a spread of 0.71 eV. By axis, it is first reached at 3.95 eV along a, 4.07 eV along b and 3.36 eV along c.", "Up to 10 eV, the mean ε₂, smoothed by 0.1 eV, has peaks of 0.97 at 3.6 eV, 1.4 at 4.5 eV, 3.8 at 6.5 eV and 2.6 at 8.8 eV."]}, "run_times": {"this_property": ["HSE06 single point with band energies (12 atoms, 45 k-points, bands at 4 k-points): 10 s on 16 vCPUs (Intel Xeon).", "r²SCAN single point with independent-particle optics, 2 runs (12 atoms, 60 k-points): 7 s (1 k-point for the optics, 24 empty bands) and 1.7 min (52 empty bands, k·p interpolation between the k-points) on 4 vCPUs (AMD EPYC).", "Together these used 10 vCPU-minutes."]}}